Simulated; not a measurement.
{"formula": "InP", "space_group": "F-43m", "property": "a dopant's or impurity's charge states, levels and formation energy", "of": {"defect": "Ag on In's site"}, "series": ["Guests on In's site in InP (F-43m)", "Ag on In's site in different crystals"], "results": {"r²SCAN+rVV10": {"method": {"name": "r²SCAN+rVV10 supercell at one k-point, searched from several starting structures in PBEsol, corrected for its size, and set against HSE06's band edges, with the energies of the states that are stable or nearly so from a larger supercell of 128 atoms at four k-points", "program": "VASP 6.6.1 for the supercells and the alignment of the band edges, and our DFT code for the host's permittivities, gap in HSE06 and competing phases, with our own scripts for the search, the relaxations and the size correction", "known_error": "As it's run here, against 33 measured levels of 4d and 5d metals on a site (21 in Si or Ge), this method was 0.18 eV off on average, or 14% of the gap (35% at worst), and mostly too high, where guessing mid-gap is 26% off. Any that it didn't find in the gap (5) count as at its edge. That passed our mark. The tests of the method as it's run here weren't blind: the calculation, and our rules for which values count, were refined after results on those cases had been seen, though nothing was fitted to them. Localised holes have come out as much as 0.8 eV too deep, which for Zn in Ga₂O₃ was 108% of the measured depth. Formation energies were checked only for 8 interstitial 3d metals in Si, and were 0.43 eV (16%) from measured ones on average, and mostly too low.", "formation_energies": "They are VASP's, all raised by 0.02 eV, which is our DFT code's difference from it on single points at a charge of −2, each with its own elements. That is because VASP's PAW files here are lighter."}, "values": {"host_band_gap_in_HSE06_eV": 1.42, "stable_charges": [0, -1, -2], "further_charges_may_be_stable": true, "transition_levels": [{"charges": "0/-1", "above_valence_band_eV": null, "below_conduction_band_eV": null}, {"charges": "-1/-2", "rests_on": "the carrier's orbital in the distorted cell without it, which avoids self-interaction", "above_valence_band_eV": 0.86, "below_conduction_band_eV": 0.55, "kind": "hole localised at the defect"}], "formation_energy_with_fermi_level_at_valence_band_top_eV": {"0": null, "-1": 2.52, "-2": 3.38}, "formation_energy_with_fermi_level_in_mid_gap_eV": 1.81, "growth_for_these_energies": {"favours_the_defect": "most", "chemical_potentials_from_elements_at_0_K_eV": {"Ag": 0.0, "In": -0.65}, "in_equilibrium_with": ["elemental Ag", "solid AgP₂ from the Materials Project"]}, "unpaired_electrons": {"-1": 1, "-2": 0}}, "bader_charges": {"method": "Bader's partition of r²SCAN+rVV10's density in our DFT code, on VASP's structures and spins, in units of e. They are usually much smaller than formal charges.", "by_the_cell's_charge": {"−2": {"atom_that_it_replaces": 0.97, "nearest_neighbours": [{"element": "P", "count": 4, "mean_charge": -0.88, "in_the_perfect_crystal": -0.97}]}}}, "second_code": {"method": "Our DFT code repeated the stable states in r²SCAN+rVV10 as single points on VASP's structures and spins, with its own PAW files and its own energies of the elements. It then searched each for a lower electronic state, with the spin free and the atoms held. The structures, the band edges, any change in a larger supercell and any hydrogen-like estimate are taken from the first calculation, so those aren't checked. For a localised carrier only the closed shell at its structure was repeated, since its energy is taken from that.", "levels_above_valence_band": {"(−1/−2)": {"VASP_eV": 0.86, "dft_eV": 0.85, "difference_as_percent_of_the_gap": -0.9}}, "formation_energy_from_the_elements_in_mid_gap": {"VASP_eV": 2.44, "dft_eV": 2.45, "difference_as_percent": 0.7}, "search_by_charge": {"−2": "It found no state more than 0.05 eV lower."}}}, "HSE06": {"method": {"name": "HSE06 supercell at one k-point, with the atoms relaxed from where r²SCAN+rVV10 left them after a search in PBEsol, and corrected for its size, with r²SCAN+rVV10's changes of energy in a larger supercell of 128 atoms at four k-points", "program": "Our DFT code, after the semilocal runs in VASP 6.6.1, with our own scripts for the search, the relaxations and the size correction", "known_error": "As it's run here, against 33 measured levels of 4d and 5d metals on a site (21 in Si or Ge), this method was 0.12 eV off on average, or 10% of the gap (32% at worst), and mostly too high, where guessing mid-gap is 26% off. Any that it didn't find in the gap (6) count as at its edge. That passed our mark. The tests of the method as it's run here weren't blind: the calculation, and our rules for which values count, were refined after results on those cases had been seen, though nothing was fitted to them. It usually binds a localised hole less deeply than the study in r²SCAN does."}, "values": {"host_band_gap_eV": 1.42, "stable_charges": [0, -1, -2], "transition_levels": [{"charges": "0/-1", "above_valence_band_eV": 0.32, "below_conduction_band_eV": 1.1}, {"charges": "-1/-2", "above_valence_band_eV": 0.74, "below_conduction_band_eV": 0.68}], "capture_of_a_carrier": {"charge_before": -1, "captures": "electron", "zero_phonon_line_eV": 0.68, "relaxation_energy_eV": 0.14, "mean_phonon_energy_meV": 26, "huang_rhys_factor": 5.4, "classical_barrier_to_nonradiative_capture_eV": 0.51, "emission_peak_if_radiative_eV": 0.54, "emission_width_at_300_K_eV": 0.21}}}, "DD-RSH-CAM": {"method": {"name": "DD-RSH-CAM supercell at one k-point, with the atoms relaxed from where r²SCAN+rVV10 left them after a search in PBEsol, and corrected for its size, with r²SCAN+rVV10's changes of energy in a larger supercell of 128 atoms at four k-points", "program": "Our DFT code, after the semilocal runs in VASP 6.6.1, with our own scripts for the search, the relaxations and the size correction", "known_error": "As it's run here, against 31 measured levels of 4d and 5d metals on a site (21 in Si or Ge), this method was 0.17 eV off on average, or 13% of the gap (32% at worst), and mostly too high, where guessing mid-gap is 25% off. Any that it didn't find in the gap (6) count as at its edge. That passed our mark. It gave no value for 2 more. The tests of the method as it's run here weren't blind: the calculation, and our rules for which values count, were refined after results on those cases had been seen, though nothing was fitted to them. Localised holes have come out over 1 eV too deep, which for Li in MgO is over 150% of the measured depth."}, "values": {"host_band_gap_eV": 1.45, "stable_charges": [0, -1, -2], "transition_levels": [{"charges": "0/-1", "above_valence_band_eV": 0.39, "below_conduction_band_eV": 1.06, "doubt": "Its hole may be widely spread, which in so small a cell makes it too deep"}, {"charges": "-1/-2", "above_valence_band_eV": 0.79, "below_conduction_band_eV": 0.66}], "capture_of_a_carrier": {"charge_before": -1, "captures": "electron", "zero_phonon_line_eV": 0.66, "relaxation_energy_eV": 0.14, "mean_phonon_energy_meV": 26, "huang_rhys_factor": 5.4, "classical_barrier_to_nonradiative_capture_eV": 0.49, "emission_peak_if_radiative_eV": 0.52, "emission_width_at_300_K_eV": 0.21}}}}, "formation_energy_from_the_elements_in_mid_gap": {"about": "The guest comes from its element at 0 K, and any atom that it replaces returns to its own, so no compound limits their chemical potentials. The Fermi level is in the middle of HSE06's gap, and each method has its own lowest charge there. The elements have r²SCAN's structures and magnetic orders in each method, but for weak moments and moves worth under 0.05 eV, and any change that r²SCAN found in a larger supercell is added in each. Unless it's noted otherwise, the r²SCAN and rev-vdW-DF2 values are VASP's, shifted by our DFT code's difference from it on single points in r²SCAN. The HSE06 value comes from the same code and supercells as its levels, with no dispersion forces. The rev-vdW-DF2 value comes from single points in VASP on r²SCAN's structures and spins, at each charge within 0.5 eV of the lowest in r²SCAN. HSE06's and rev-vdW-DF2's formation energies haven't been checked against measurements.", "r²SCAN+rVV10": {"program": "VASP, shifted towards our DFT code", "charge": -1, "energy_eV": 2.45}, "HSE06": {"program": "our DFT code", "charge": -1, "energy_eV": 2.5, "by_charge_with_fermi_level_at_valence_band_top_eV": {"0": 2.89, "−1": 3.21, "−2": 3.95}}, "rev-vdW-DF2": {"no_value": "In r²SCAN the state in mid-gap has a localised carrier that this functional isn't expected to hold, so it wasn't run."}, "agreement": {"on_the_sign": "they agree", "spread_eV": 0.05, "spread_as_percent_of_the_mean_size": 2}}, "explaining_quantities": {"about": "These are for the first supercell, and the charges that came out stable, except those whose energy is only an estimate. Each functional relaxes from the last one's structure, and stops once it's predicted to gain under 8 meV more (16 in r²SCAN, after its first step), so distances may be a few hundredths of an Å off its own minimum, or still the last one's. One k-point can split bonds that should be equal, by as much as 6% for a soft centre in a narrow gap, and so a splitting of that size doesn't show a real distortion. A guest's move off its site may be false too. Orbitals are Kohn–Sham ones at the supercell's one k-point, which misses the band edges, and count from that functional's own valence-band top with no correction for the cell's charge, so they aren't transition levels. The nearest atoms needn't all be bonded.", "host_band_edges_on_r²SCAN+rVV10's_structure_with_the_mean_potentials_aligned": {"r²SCAN+rVV10": {"valence_band_top_eV": 0.0, "conduction_band_bottom_eV": 1.06}, "HSE06": {"valence_band_top_eV": -0.24, "conduction_band_bottom_eV": 1.18}}, "host_static_permittivity_in_r²SCAN_principal_values": [12.5, 12.5, 12.5], "r²SCAN+rVV10": {"moments_and_shares": "within VASP's atomic spheres", "nearest_atoms_of_the_replaced_atom_Å": {"P": [2.54, 2.55, 2.55, 2.55]}, "by_charge": {"-1": {"nearest_atoms_Å": {"P": [2.46, 2.47, 2.48, 2.49]}, "guest_off_its_site_Å": 0.03, "largest_move_of_a_host_atom_Å": 0.1, "percent_of_the_trapped_carrier_on_the_guest": 26}, "-2": {"nearest_atoms_Å": {"P": [2.44, 2.45, 2.47, 2.48]}, "guest_off_its_site_Å": 0.01, "largest_move_of_a_host_atom_Å": 0.11, "the_cell's_moment_μB": 0, "highest_filled_orbital": {"eV": 0.43, "percent_on_the_guest": 23}, "lowest_empty_orbital": {"eV": 2.19, "percent_on_the_guest": 0}}}}, "HSE06": {"moments_and_shares": "Hirshfeld's and Voronoi's, in our DFT code", "nearest_atoms_of_the_replaced_atom_Å": {"P": [2.54, 2.55, 2.55, 2.55]}, "by_charge": {"0": {"nearest_atoms_Å": {"P": [2.47, 2.48, 2.53, 2.53]}, "guest_off_its_site_Å": 0.02, "largest_move_of_a_host_atom_Å": 0.08, "the_cell's_moment_μB": 2, "moment_on_the_guest_μB": 0.29, "highest_filled_orbital": {"eV": -0.04, "percent_on_the_guest": 3}, "lowest_empty_orbital": {"percent_on_the_guest": 16}}, "-1": {"nearest_atoms_Å": {"P": [2.47, 2.47, 2.5, 2.5]}, "guest_off_its_site_Å": 0.01, "largest_move_of_a_host_atom_Å": 0.08, "the_cell's_moment_μB": 1, "moment_on_the_guest_μB": 0.16, "highest_filled_orbital": {"eV": 0.05, "percent_on_the_guest": 6}, "lowest_empty_orbital": {"eV": 0.73, "percent_on_the_guest": 15}}, "-2": {"nearest_atoms_Å": {"P": [2.46, 2.47, 2.49, 2.49]}, "guest_off_its_site_Å": 0.0, "largest_move_of_a_host_atom_Å": 0.09, "the_cell's_moment_μB": 0, "highest_filled_orbital": {"eV": 0.34, "percent_on_the_guest": 13}, "lowest_empty_orbital": {"eV": 2.63, "percent_on_the_guest": 0}}}}, "DD-RSH-CAM": {"moments_and_shares": "Hirshfeld's and Voronoi's, in our DFT code", "nearest_atoms_of_the_replaced_atom_Å": {"P": [2.54, 2.55, 2.55, 2.55]}, "by_charge": {"0": {"nearest_atoms_Å": {"P": [2.48, 2.49, 2.53, 2.53]}, "guest_off_its_site_Å": 0.02, "largest_move_of_a_host_atom_Å": 0.08, "the_cell's_moment_μB": 2, "moment_on_the_guest_μB": 0.26, "highest_filled_orbital": {"eV": -0.05, "percent_on_the_guest": 3}, "lowest_empty_orbital": {"eV": 0.55, "percent_on_the_guest": 14}}, "-1": {"nearest_atoms_Å": {"P": [2.47, 2.47, 2.5, 2.51]}, "guest_off_its_site_Å": 0.02, "largest_move_of_a_host_atom_Å": 0.09, "the_cell's_moment_μB": 1, "moment_on_the_guest_μB": 0.14, "highest_filled_orbital": {"eV": 0.04, "percent_on_the_guest": 5}, "lowest_empty_orbital": {"eV": 0.85, "percent_on_the_guest": 13}}, "-2": {"nearest_atoms_Å": {"P": [2.46, 2.47, 2.5, 2.5]}, "guest_off_its_site_Å": 0.0, "largest_move_of_a_host_atom_Å": 0.08, "the_cell's_moment_μB": 0, "highest_filled_orbital": {"eV": 0.32, "percent_on_the_guest": 11}, "lowest_empty_orbital": {"eV": 2.73, "percent_on_the_guest": 0}}}}}, "structure": {"host": {"relaxed_in": "r²SCAN+rVV10", "relaxed_by": "our DFT code", "cell": {"a": 5.886}, "sites": [["In", "4a", 0, 0, 0], ["P", "4c", 0.25, 0.25, 0.25]], "starting_structure": "a measured one from the Crystallography Open Database"}, "defect_in_r²SCAN+rVV10": {"supercell_vectors_Å": [[-8.829, 0.0, 8.829], [0.0, 8.829, 8.829], [-8.829, 8.829, 0.0]], "the_16_nearest_atoms_from_the_guest_by_charge_Å": {"-1": [["P", 1.4, 1.44, 1.41], ["P", -1.43, 1.43, -1.43], ["P", 1.39, -1.47, -1.44], ["P", -1.44, -1.47, 1.4], ["In", 2.86, 0.01, -2.91], ["In", 2.89, 0.07, 2.89], ["In", -2.92, 0.01, 2.87], ["In", 2.9, -2.92, -0.03], ["In", 2.88, 2.95, 0.03], ["In", -0.04, -2.92, 2.91], ["In", 0.02, 2.95, 2.89], ["In", -2.93, 0.07, -2.93], ["In", -2.92, 2.94, -0.07], ["In", -0.08, 2.94, -2.92], ["In", -2.95, -2.92, -0.01], ["In", -0.02, -2.92, -2.95]], "-2": [["P", -1.41, 1.41, -1.41], ["P", 1.41, 1.42, 1.41], ["P", 1.43, -1.42, -1.44], ["P", -1.44, -1.42, 1.43], ["In", 2.9, 0.06, 2.9], ["In", -2.91, 0.06, -2.9], ["In", -0.05, 2.9, -2.91], ["In", 2.9, 2.91, 0.04], ["In", 2.9, -2.91, -0.06], ["In", 0.04, 2.91, 2.9], ["In", -0.06, -2.91, 2.9], ["In", -2.91, 2.9, -0.05], ["In", 0.05, -2.91, -2.91], ["In", -2.92, -2.91, 0.05], ["In", -2.92, -0.05, 2.91], ["In", 2.91, -0.04, -2.92]]}}}, "notes": {"on all the methods": ["Charges from +2 to −4 were calculated, in a supercell of 54 atoms whose images lie 12.5 Å apart. There, at one mean-value k-point, away from Γ, VASP relaxed 47 defect structures with PBEsol, and then, with r²SCAN+rVV10, the best at each charge that the defect held. A relaxation stops, often at its first step in the second functional, once it is predicted to gain under 4 meV more in the first or 8 meV in the second (16 after its first step), and that gain is counted. One that runs out of steps may have up to 50 meV left. The size correction (after Kumagai and Oba) uses a static permittivity of 12.5. Of the structures in PBEsol, 24 began from random distortions, at charges of +1, 0, −1 and −2. Where PBEsol left other forms near the best there, the lowest few were relaxed in r²SCAN+rVV10 too. That stage found no clearly lower state that is counted.", "Only the nearest neighbours are listed, so longer bonds may be left out.", "Every value leaves out spin–orbit coupling, which in r²SCAN+rVV10 narrows the host's gap by 0.03 eV (3%).", "The host was relaxed with its symmetry kept. On a coarser k-mesh that both codes took, VASP's gap with the supercell's PAW files differs from our DFT code's in HSE06 by −0.004 eV (−0.2%), and in DD-RSH-CAM by −0.016 eV (−1.1%).", "DD-RSH-CAM's share of exact exchange comes from the electronic permittivity in r²SCAN, and wasn't made self-consistent. Fitted to the screening in the random-phase approximation on r²SCAN's bands, its inverse range is 1.20 Å⁻¹.", "The search can still miss a lower structure. In 91 settled defects of a random sample, twelve further random starting structures at each charge that they held lowered the least energy at some Fermi level by over 0.1 eV in 11, in r²SCAN's first supercell. The median of those falls was 0.4 eV (17% of the gap), and the largest 1.9 eV. Counting unstable charges too, 27 of 424 states fell by over 0.1 eV. This record's values include no such further random structures.", "To scale any error here, 0.1 eV is 7.1% of this crystal's gap in HSE06. The tests and other runs of ours that the methods' notes cite mostly used earlier builds of the programs."], "on r²SCAN+rVV10": ["Aligned by the mean electrostatic potential, HSE06's valence-band top lies 0.24 eV below r²SCAN+rVV10's, and its conduction-band bottom 0.12 eV above r²SCAN+rVV10's, whose gap is 1.06 eV with the supercell's settings. Unless it is said below, a deep level stays put while those edges move, so its depth changes by that edge's shift.", "With r²SCAN+rVV10, VASP also relaxed the states that are stable or nearly so in a larger supercell, of 128 atoms whose images lie 16.6 Å apart, and corrected them likewise. That changed their energies by +0.09 eV at −1, +0.10 eV at −1 with the hole trapped and −0.01 eV at −2. In that cell they and the perfect crystal were last relaxed with four k-points in place of one, which by itself changed their energies by up to 0.01 eV, except that a state with a trapped or a widely spread carrier kept one, and takes that change from a state without it. The results include those changes, while the structures and the relaxation that follows a capture are the first cell's. Any other charge takes the change of the nearest one that was repeated without a trapped carrier. Counting from the valence-band top, the first cell alone gave (0/−1) not settled; (−1/−2) at 0.96 eV. A still larger cell might move (−1/−2) by up to as much again, either way.", "The level (0/−1) isn't given: a further hole may well be held like the one before it, but this method can't show how deeply. At the level (−1/−2) the hole is localised on and around one Ag (one with 4 P neighbours). Its energy is taken from the orbital that it empties, in the distorted cell with that orbital filled, since r²SCAN would spread it out, and moves with the valence-band top from r²SCAN to HSE06. It isn't known whether the defect can turn positive.", "At a charge of −2, it has 4 P at 2.44 to 2.48 Å, where In had 4 P at 2.55 Å. At a charge of −1 the defect has the localised hole. 26% of its orbital is on one Ag, with 40% in all on three P, up to 6.4 Å away. The Ag's 4 bonds to P, of 2.44 to 2.48 Å, lengthen by 0.02 Å.", "The following capture's numbers are only for information, and aren't settled, since the carrier is loosely trapped, and in an earlier test in GaN such a one's emission came out 0.8 eV too low, or 23% of its gap. At a charge of −1 the defect can capture an electron from the conduction-band bottom, which frees 0.55 eV. The atoms then move, by 1.9 amu^½ Å in mass-weighted distance, and give 0.13 eV to phonons, so the emission peaks at 0.42 eV. Of that relaxation, 0.04 eV is the correction for the cell's size, mostly for the ions' polarisation beyond it. The motion and its forces are only those within the cell. By the forces that set off that motion, the phonons' mean energy is 24 meV, and so the Huang–Rhys factor is 5.5. That makes the band 0.13 eV wide at half its height in the cold, and 0.20 eV at 300 K. The two states' parabolas cross 0.33 eV up, which is the classical barrier to capture without light. Any error in HSE06's gap passes into these energies.", "Where Ag has a partly filled d or f shell, its levels are less sure, since r²SCAN misplaces such a shell.", "These further numbers aren't settled. A state at a charge of 0 isn't counted, since this method can't put a further, loosely held hole on the same footing as the trapped first one. If it is counted, then by r²SCAN+rVV10's own states, at +2, +1, 0, −1 and −2, without the trapped one, (0/−1) lies 0.42 eV above the valence-band top. A carrier in a wide orbital is counted from its band edge there, and moves with it from r²SCAN to HSE06. The energy of so spread a hole depends on the cell. At its one k-point, the perfect crystal's highest filled level lies 0.09 eV below the valence-band top.", "These numbers aren't settled, and are only for information. With the Fermi level at the valence-band top, the formation energy came out at 2.47 eV or less at a charge of 0. A bound isn't a run's energy, but that of the next charge with a weakly bound carrier added.", "In GaN, two holes that spread as far over their neighbours as this one still came out about 0.2 eV too deep, or 6% of its gap, in the larger supercell.", "The chemical potentials rest on energies at 0 K in r²SCAN+rVV10, by our DFT code, of the elements, the host and any competing phases, each relaxed within its symmetry and searched for lower magnetic states in small cells. Those phases were picked from lists of known and predicted crystals by earlier calculations and learned potentials' estimates, so one may have been missed. Unmeasured cells that seem to be only the host with a little of the guest weren't counted."], "on HSE06": ["Our DFT code then relaxed the perfect cell and seven of the defect's structures in HSE06, on the same lattice but without dispersion forces. The perfect cell's atoms hardly moved. The valence-band top is the perfect cell's highest level, moved by HSE06's step from its k-point to the true top, and the gap of 1.4 eV is HSE06's by our DFT code.", "At each structure's end our DFT code searched for a lower electronic state, with the net spin free. The atoms were held in that search, so it can miss a state that is lower only once they have moved. For the states that count it found none more than 0.03 eV lower.", "With r²SCAN+rVV10, VASP also relaxed the states that are stable or nearly so in a larger supercell, of 128 atoms whose images lie 16.6 Å apart, and corrected them likewise. That changed their energies by +0.10 eV at −1 and −0.01 eV at −2. In that cell they and the perfect crystal were last relaxed with four k-points in place of one, which by itself changed their energies by up to 0.01 eV, except that a state with a trapped or a widely spread carrier kept one, and takes that change from a state without it. HSE06 wasn't run in that cell, and its energies at those charges are given the same changes. A still larger cell might move a level by up to as much again, either way. Any other charge takes the change of the nearest one that was repeated without a trapped carrier. Where its own hole is spread and not trapped, that state takes the change of the one without it.", "As the Fermi level rises through the gap, the defect's charge goes from 0 to −1, then −2. (0/−1) lies 0.32 eV above the valence-band top and 1.10 eV below the conduction-band bottom. (−1/−2) lies 0.74 eV above the valence-band top and 0.68 eV below the conduction-band bottom. No positive state was found to be stable in the gap (though the crossing (+1/0) lies only 0.01 eV inside the valence band).", "Counting from the valence-band top, the study from r²SCAN+rVV10's energies, in the same gap, has (0/−1) not settled; (−1/−2) at 0.86 eV. That study's energy at a charge of −1 isn't plain r²SCAN's, whose self-interaction tends to spread a carrier. The trapped hole's energy is taken from its orbital, as calculated in the same structure without that carrier.", "At a charge of −2, it has 4 P at 2.46 to 2.49 Å, where In had 4 P at 2.55 Å. At a charge of −1, with one unpaired electron and 68% of the atoms' spin on three P and one Ag, it has 4 P at 2.47 to 2.50 Å, where In had 4 P at 2.55 Å. At a charge of 0, with two unpaired electrons and 58% of the atoms' spin on three P and one Ag, it has 4 P at 2.47 to 2.53 Å, where In had 4 P at 2.55 Å.", "The defect's own relaxation in HSE06 gained 0.02 eV at +2, 0.02 eV at +1, 0.02 eV at 0, 0.01 eV at −1 and 0.01 eV at −2. With self-interaction taken out, the study in r²SCAN traps a hole 0.86 eV from the valence-band top, at a charge of −1. Methods can differ by half an eV or more on such a carrier, even on one structure.", "At a charge of −1 the defect can capture an electron from the conduction-band bottom, which frees 0.68 eV. The atoms then move, by 1.8 amu^½ Å in mass-weighted distance, and give 0.14 eV to phonons, so the emission peaks at 0.54 eV. Of that relaxation, 0.05 eV is the correction for the cell's size, mostly for the ions' polarisation beyond it. The motion and its forces are only those within the cell. By the forces that set off that motion, the phonons' mean energy is 26 meV, and so the Huang–Rhys factor is 5.4. That makes the band 0.14 eV wide at half its height in the cold, and 0.21 eV at 300 K. The two states' parabolas cross 0.51 eV up, which is the classical barrier to capture without light. Any error in HSE06's gap passes into these energies. Stiff modes rule the phonons' mean energy, so the Huang–Rhys factor is a lower bound. This isn't the light of a transition within Ag's own d or f shells, which wasn't calculated. This hybrid's light, as it's calculated here, wasn't checked against measurement. This capture's relaxation rests on one k-point in the first supercell, and has no usable check on more. ", "Where Ag has a partly filled d or f shell, its levels are less sure, since its starting structures and spins come from semilocal functionals, and a hybrid too can misplace such a shell.", "The search can miss holes that are trapped on separate anions, and the hybrid was given a further start for them only where its notes say so, on one choice of atoms. So a state with several holes may lie lower than any here, by some tenths of an eV or more, which would move or add levels on the valence band's side."], "on DD-RSH-CAM": ["Our DFT code then relaxed the perfect cell and seven of the defect's structures in DD-RSH-CAM, on the same lattice but without dispersion forces. The perfect cell's atoms hardly moved. The valence-band top is the perfect cell's highest level, moved by DD-RSH-CAM's step from its k-point to the true top, and the gap of 1.5 eV is DD-RSH-CAM's by our DFT code. DD-RSH-CAM's share of exact exchange falls from 100% at short range to 10% at long range, which is the inverse of the crystal's electronic permittivity, and is half way between at 0.4 Å.", "A carrier that is widely spread in r²SCAN isn't shown to be localised in the hybrid. In so small a cell such a hole's exchange with itself and the size correction tend to make its level too deep, and it may really be shallow.", "At each structure's end our DFT code searched for a lower electronic state, with the net spin free. The atoms were held in that search, so it can miss a state that is lower only once they have moved. For the states that count it found none more than 0.03 eV lower.", "With r²SCAN+rVV10, VASP also relaxed the states that are stable or nearly so in a larger supercell, of 128 atoms whose images lie 16.6 Å apart, and corrected them likewise. That changed their energies by +0.10 eV at −1 and −0.01 eV at −2. In that cell they and the perfect crystal were last relaxed with four k-points in place of one, which by itself changed their energies by up to 0.01 eV, except that a state with a trapped or a widely spread carrier kept one, and takes that change from a state without it. DD-RSH-CAM wasn't run in that cell, and its energies at those charges are given the same changes. A still larger cell might move a level by up to as much again, either way. Any other charge takes the change of the nearest one that was repeated without a trapped carrier. Where its own hole is spread and not trapped, that state takes the change of the one without it.", "As the Fermi level rises through the gap, the defect's charge goes from 0 to −1, then −2. (0/−1) lies 0.39 eV above the valence-band top and 1.06 eV below the conduction-band bottom. (−1/−2) lies 0.79 eV above the valence-band top and 0.66 eV below the conduction-band bottom. No positive state was found to be stable in the gap (though the crossing (+2/0) lies only 0.14 eV inside the valence band).", "Counting from the valence-band top, the study from r²SCAN+rVV10's energies, in HSE06's gap of 1.4 eV, has (0/−1) not settled; (−1/−2) at 0.86 eV. That puts (−1/−2) 0.55 eV below HSE06's conduction-band bottom. That study's energy at a charge of −1 isn't plain r²SCAN's, whose self-interaction tends to spread a carrier. The trapped hole's energy is taken from its orbital, as calculated in the same structure without that carrier.", "At a charge of −2, it has 4 P at 2.46 to 2.50 Å, where In had 4 P at 2.55 Å. At a charge of −1, with one unpaired electron and 67% of the atoms' spin on three P and one Ag, it has 4 P at 2.47 to 2.51 Å, where In had 4 P at 2.55 Å. At a charge of 0, with two unpaired electrons and 57% of the atoms' spin on three P and one Ag, it has 4 P at 2.48 to 2.53 Å, where In had 4 P at 2.55 Å.", "In DD-RSH-CAM some of the charge is in a band at a charge of +1, so that state is left out.", "The defect's own relaxation in DD-RSH-CAM gained 0.03 eV at +2, 0.03 eV at 0, 0.02 eV at −1 and 0.01 eV at −2. With self-interaction taken out, the study in r²SCAN traps a hole 0.86 eV from the valence-band top, at a charge of −1. Methods can differ by half an eV or more on such a carrier, even on one structure.", "At a charge of −1 the defect can capture an electron from the conduction-band bottom, which frees 0.66 eV. The atoms then move, by 1.8 amu^½ Å in mass-weighted distance, and give 0.14 eV to phonons, so the emission peaks at 0.52 eV. Of that relaxation, 0.05 eV is the correction for the cell's size, mostly for the ions' polarisation beyond it. The motion and its forces are only those within the cell. By the forces that set off that motion, the phonons' mean energy is 26 meV, and so the Huang–Rhys factor is 5.4. That makes the band 0.14 eV wide at half its height in the cold, and 0.21 eV at 300 K. The two states' parabolas cross 0.49 eV up, which is the classical barrier to capture without light. Any error in DD-RSH-CAM's gap passes into these energies. Stiff modes rule the phonons' mean energy, so the Huang–Rhys factor is a lower bound. This isn't the light of a transition within Ag's own d or f shells, which wasn't calculated. This hybrid's light, as it's calculated here, wasn't checked against measurement. This capture's relaxation rests on one k-point in the first supercell, and has no usable check on more. ", "Where Ag has a partly filled d or f shell, its levels are less sure, since its starting structures and spins come from semilocal functionals, and a hybrid too can misplace such a shell.", "These further numbers aren't settled. A state at a charge of +1 isn't counted, since some of the charge is in a band. If it is counted, then by DD-RSH-CAM's own states, at +2, +1, 0, −1 and −2, (+1/0) lies 0.07 eV above the valence-band top. The energy of so spread a hole depends on the cell. At its one k-point, the perfect crystal's highest filled level lies 0.14 eV below the valence-band top, and the hole gains up to 0.17 eV by exchange with itself.", "The search can miss holes that are trapped on separate anions, and the hybrid was given a further start for them only where its notes say so, on one choice of atoms. So a state with several holes may lie lower than any here, by some tenths of an eV or more, which would move or add levels on the valence band's side."]}, "run_times": ["HSE06 single point, with a search for lower states, in our DFT code, 2 runs (54 atoms): 9 to 14 s each on one H200.", "HSE06 relaxation, with a search for lower states, in our DFT code, 8 runs (54 atoms): 12 to 27 s each on one H200.", "HSE06 band edges of the host in our DFT code (2 atoms): 4 s on 16 vCPUs (AMD EPYC).", "DD-RSH-CAM single point, with a search for lower states, in our DFT code, 2 runs (54 atoms): 11 to 26 s each on one H200.", "DD-RSH-CAM relaxation, with a search for lower states, in our DFT code, 8 runs (54 atoms): 10 to 53 s each on one H200.", "DD-RSH-CAM band edges of the host in our DFT code (2 atoms): 5 s on 16 vCPUs (AMD EPYC).", "HSE06 single point of a reference in our DFT code, 2 runs (1 atoms): 9 to 15 s each on 8 vCPUs (AMD EPYC).", "r²SCAN+rVV10 single point, with a search for lower states, in our DFT code, 3 runs (54 atoms): 35 to 37 s each on 8 vCPUs (AMD EPYC).", "r²SCAN+rVV10 single point of a reference in our DFT code, 2 runs (1 atoms): 3 to 4 s each on 8 vCPUs (AMD EPYC)."]}